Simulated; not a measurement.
{"formula": "Ba6Bi2AsP", "space_group": "P2_1/c", "property": "relaxed structure and formation energy", "method": {"name": "r²SCAN+rVV10", "program": "dft", "known_error": "On compounds with a large volume per atom in our tests, it missed measured formation enthalpies by 0.06 eV per atom and volumes by 1.7% on average. Its competing phases and elements may have used one too. Put on one zero, their energies agreed within 0.13 meV per atom in nine of ten, but about one magnetic run in fifty ended in another state."}, "notes": ["A learned potential took the relaxation's first steps, and DFT finished it. No distortion of lower symmetry was looked for, except any that an order of spins or orbitals brings, so the crystal may be unstable against one.", "The values with spin–orbit coupling rest on a further run, with no atom moved. All the others leave it out.", "The hull is built from a list of measured and predicted phases of these elements, in the same method. Most of those were relaxed by a learned potential and then loosely by DFT, which in a few left the potential's cell as it was.", "Without spin–orbit coupling, which lowers free atoms of Tl, Pb, Bi and Po, the cohesive energy is too high.", "A label such as Ba1 counts that element's sites, in the structure's order.", "Our list of phases has no other structure of this formula, so none was compared."], "caution": "Some of these results are doubtful; see the notes after them.", "structure": {"cell": {"a": 8.282, "b": 8.9, "c": 14.516, "beta": 124.81}, "sites": [["Ba", "4e", 0.1312, 0.1903, 0.4405], ["Ba", "4e", 0.2542, 0.6947, 0.4398], ["Ba", "4e", 0.3713, 0.052, 0.2525], ["Bi", "4e", 0.2246, 0.0753, 0.75], ["As", "2a", 0, 0, 0], ["P", "2d", 0.5, 0, 0.5]], "relaxed_in": "r²SCAN+rVV10", "before_relaxation": {"source": "a calculated one from the Alexandria database", "space_group": "P2_1/c", "cell": {"a": 8.369, "b": 8.99, "c": 14.684, "beta": 124.71}, "sites": [["Ba", "4e", 0.1322, 0.1901, 0.4405], ["Ba", "4e", 0.2528, 0.6955, 0.4391], ["Ba", "4e", 0.3714, 0.0524, 0.2527], ["Bi", "4e", 0.2237, 0.0752, 0.7497], ["As", "2a", 0, 0, 0], ["P", "2d", 0.5, 0, 0.5]]}}, "values": {"formation_energy_eV_per_atom": -1.235, "energy_above_hull_meV_per_atom": 13, "cohesive_energy_eV_per_atom": 3.74, "band_gap_eV": 0.95, "gap_is_direct": true, "least_direct_gap_eV": 0.95, "density_g_per_cm3": 5.1, "volume_Å3_per_atom": 43.93, "magnetic_order": "none", "formation_energy_with_spin_orbit_eV_per_atom": -1.23, "band_gap_with_spin_orbit_eV": 0.86, "least_direct_gap_with_spin_orbit_eV": 0.86, "dimensions_of_bonding": 3, "is_polar": false, "nearest_neighbours_Å": {"Ba–P": 3.14, "Ba–As": 3.2, "Ba–Bi": 3.53}, "neighbours": {"Ba1": "1 P at 3.15 Å, 1 As at 3.25 Å and 3 Bi (1 at 3.55, 1 at 3.88 and 1 at 4.23 Å)", "Ba2": "1 P at 3.20 Å, 1 As at 3.21 Å and 3 Bi (1 at 3.56, 1 at 3.88 and 1 at 4.22 Å)", "Ba3": "1 P at 3.14 Å, 1 As at 3.20 Å and 2 Bi at 3.53 and 3.55 Å [BaPAsBi₂, with angles of 91 to 140°]", "Bi": "8 Ba at 3.53 to 4.23 Å [1 more Ba at 5.04 Å]", "As": "6 Ba (2 at 3.20, 2 at 3.21 and 2 at 3.25 Å) [AsBa₆ octahedron, angles 86 to 94°]", "P": "6 Ba (2 at 3.14, 2 at 3.15 and 2 at 3.20 Å) [PBa₆ octahedron, angles 86 to 94°]"}, "lowest_mixture_of_other_formulas": [{"formula": "Ba3BiAs", "space_group": "Pnma", "share_of_atoms": 0.5, "formation_energy_eV_per_atom": -1.274, "structure_is_from": "our own calculations"}, {"formula": "Ba3BiP", "space_group": "Pnma", "share_of_atoms": 0.5, "formation_energy_eV_per_atom": -1.223, "structure_is_by_analogy": true}], "energy_above_that_mixture_meV_per_atom": 13}, "notes_on_the_results": {"notes": ["The formation energy is relative to bcc Ba, rhombohedral Bi, grey As and black P (measured enthalpies usually start from red P or else from white P, which lies higher).", "No moments survive from a start with parallel spins.", "The band gap is direct, at Γ.", "Spin–orbit coupling narrows the gap in r²SCAN+rVV10 little, if at all. In our tests on such compounds of Pb, Bi or Po, that gap was typically 20 to 30% narrower than HSE06's, which may itself be too wide."]}, "run_times": {"relaxation_and_ground_state": ["The learned potential PET-MAD, first guess at the structure, which DFT may not use (20 atoms): 15 s on 4 vCPUs (AMD EPYC).", "r²SCAN+rVV10 single point (20 atoms, 12 k-points, spin-polarised): 15 s on 16 vCPUs (AMD EPYC).", "r²SCAN+rVV10 single point (20 atoms, 18 k-points): 27 s on 4 vCPUs (AMD EPYC).", "r²SCAN+rVV10 relaxation, 2 runs (20 atoms): 28 s (54 k-points, 2 steps) and 37 s (24 k-points, 6 steps) on 16 vCPUs (AMD EPYC).", "r²SCAN+rVV10 single point with band energies, 2 runs (20 atoms, 36 k-points): 15 s (bands at 5 k-points) and 47 s (bands at 78 k-points) on 16 vCPUs (AMD EPYC).", "r²SCAN+rVV10+SOC single point with band energies (20 atoms, 18 k-points, bands at 12 k-points): 32 s on 16 vCPUs (AMD EPYC).", "Together these used 49 vCPU-minutes."]}}